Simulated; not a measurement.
{"formula": "MnCo5", "space_group": "Cmmm", "property": "relaxed structure and formation energy", "method": {"name": "r²SCAN", "program": "dft", "known_error": "On magnetic metals in our tests, it missed measured formation enthalpies by 0.08 eV per atom and volumes by 2% on average. Its competing phases and elements may have used any of our builds. Put on one zero, their energies agreed within 0.13 meV per atom in nine of ten, but about one magnetic run in fifty ended in another state."}, "notes": ["A learned potential took the relaxation's first steps, and DFT finished it. No distortion of lower symmetry was looked for, except any that an order of spins or orbitals brings, so the crystal may be unstable against one.", "The hull is built from a list of measured and predicted phases of these elements, in the same method. Most of those were relaxed by a learned potential and then loosely by DFT, which in a few left the potential's cell as it was.", "In our tests the cohesive energies of 22 transition metals missed by 0.4 eV per atom on average, and a compound carries its elements' errors in proportion.", "The states at the Fermi level are averaged over about 0.1 eV.", "A label such as Co1 counts that element's sites, in the structure's order.", "The formation energy is relative to antiferromagnetic δ-Mn (lower in r²SCAN than its usual form) and ferromagnetic fcc Co (lower in r²SCAN than its usual form).", "Our list of phases has no other structure of this formula, so none was compared.", "r²SCAN puts the magnetic metals Cr, Fe and Co too low in energy beside many of their compounds, so one that has been made can seem unstable, most of all where that element is among its competing phases. In our tests, the formation energies of CoSb, Co₂P, Zr₂Co, HfCo₂, FeGe, FeSi and Cr₃Si lay about 0.1 to 0.2 eV per atom above measured ones, but those of Pt's alloys with Cr or Fe (CrPt₃, FePt, FePt₃ and Fe₃Pt) lay about as far below.", "r²SCAN can give a metal moments that are too large, or that the real one lacks, and can choose the wrong order."], "caution": "Some of these results are doubtful; see the notes after them.", "structure": {"cell": {"a": 2.819, "b": 12.047, "c": 4.01}, "sites": [["Mn", "2a", 0, 0, 0], ["Co", "2c", 0.5, 0, 0.5], ["Co", "4i", 0, 0.3308, 0], ["Co", "4j", 0, 0.1662, 0.5]], "relaxed_in": "r²SCAN", "before_relaxation": {"source": "a calculated one from the Alexandria database", "space_group": "Amm2", "cell": {"a": 3.989, "b": 2.49, "c": 12.988}, "sites": [["Mn", "2a", 0, 0, 0], ["Co", "2a", 0, 0, 0.3333], ["Co", "2a", 0, 0, 0.667], ["Co", "2b", 0.5, 0, 0.11], ["Co", "2b", 0.5, 0, 0.4428], ["Co", "2b", 0.5, 0, 0.7768]]}}, "values": {"formation_energy_eV_per_atom": -0.077, "energy_above_hull_meV_per_atom": 0, "cohesive_energy_eV_per_atom": 4.55, "band_gap_eV": 0.0, "states_at_fermi_level_per_eV_per_atom": 0.77, "unenhanced_sommerfeld_coefficient_mJ_per_K2_per_mol_of_atoms": 1.82, "density_g_per_cm3": 8.53, "volume_Å3_per_atom": 11.35, "magnetic_order": "ferromagnetic", "kind_of_order_is_decided_in_this_method": true, "net_moment_μB_per_formula_unit": 12.88, "dimensions_of_bonding": 3, "is_polar": false, "nearest_neighbours_Å": {"Co–Co": 2.4, "Mn–Co": 2.45}, "neighbours": {"Mn": "12 Co (4 at 2.45, 4 at 2.48 and 4 at 2.83 Å) and 2 Mn at 2.82 Å", "Co1": "10 Co (4 at 2.45, 2 at 2.82 and 4 at 2.86 Å) and 4 Mn at 2.45 Å", "Co2": "12 Co (6 at 2.40 to 2.45 and 6 at 2.82 to 2.86 Å) and 2 Mn at 2.48 Å", "Co3": "12 Co (6 at 2.45, 2 at 2.46 and 4 at 2.82 Å) and 2 Mn at 2.83 Å"}, "lowest_mixture_of_other_formulas": [{"formula": "MnCo2", "space_group": "Cmmm", "share_of_atoms": 0.5, "formation_energy_eV_per_atom": -0.151, "structure_is_from": "our own calculations"}, {"formula": "Co", "share_of_atoms": 0.5}], "energy_above_that_mixture_meV_per_atom": -2}, "notes_on_the_results": {"notes": ["The crystal's relaxation moved far from the starting structure.", "The crystal's relaxation began in space group Amm2 with 6 atoms in the primitive cell, and ended within 0.03 Å of the higher symmetry of space group Cmmm."]}, "run_times": {"relaxation_and_ground_state": ["The learned potential PET-OMat, first guess at the structure, which DFT may not use (6 atoms): 7 s on 4 vCPUs (Intel Xeon).", "r²SCAN single point, 19 runs (6 atoms, spin-polarised): from 12 s (162 k-points) to 2.2 min (864 k-points, light settings) on 4 vCPUs (AMD EPYC), summing to 11 min.", "r²SCAN single point, 23 runs (spin-polarised): from 9 s (12 atoms, 432 k-points, light settings) to 35 s (24 atoms, 200 k-points, light settings) on 16 vCPUs (AMD EPYC), summing to 6.3 min.", "r²SCAN relaxation, 8 runs (spin-polarised): from 13 s (6 atoms, 560 k-points, 6 steps) to 94 s (24 atoms, 140 k-points, 10 steps) on 16 vCPUs (AMD EPYC), summing to 6.0 min.", "r²SCAN single point with band energies (6 atoms, 1,296 k-points, bands at 491 k-points, spin-polarised): 18 s on 16 vCPUs (AMD EPYC).", "Together these used 4.1 vCPU-hours."]}}